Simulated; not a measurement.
{"material": "amorphous Tm₀.₉Ta₀.₁O₁.₆ on GaN", "family": "amorphous insulators on GaN and silicon carbide", "design": {"channel": "GaN", "host": "Tm", "guest": "Ta", "share": 0.1, "nitrogen": 0}, "what": "one periodic stack of amorphous Tm₀.₉Ta₀.₁O₁.₆ and GaN(0001), with two interfaces", "formula": "Ga120Ta4Tm36H18N120O73", "method": "Quenched from the melt with the learned potential PET-MAD, and partly relaxed in r²SCAN (our DFT code) with the channel's inner planes held. The barriers use this stack's line-up, HSE06 edges for the channel, and dielectric-dependent PBE0 edges for the vibrating glass. The channel is two mirrored halves, whose backs are capped with hydrogen and face each other across a gap.", "check_against_measurements": {"summary": "Barriers for holes were compared with 18 photoemission values from three groups, mostly of simple oxides on GaN. A change of insulator within one group's values was 0.63 eV off, against 1.03 eV for predicting no change, but among the metal oxides alone it was hardly better than predicting no change. Barriers for electrons failed the same check (1.6 eV off, no better than no change), and oxynitrides, the interface's own dipole and the other properties are unchecked.", "properties": {"barrier for holes": {"bar": "missed, with an error in a change of 0.63 eV, where 0.5 was allowed and predicting no change gives 1.03", "least_change_taken_as_resolved": "0.65 eV"}}, "failed": {"barrier for electrons": "an error in a change of 1.63 eV, against a bar of 0.50 and 1.60 for predicting no change"}}, "known_limit": "Against 12 measured cases on GaN and SiC, ten of this method's conduction edges were within about 0.8 eV, as often high as low. MgO's was about 3 eV too low, and that of an oxide of Al and Ti 1.5 eV too high. So a change in the barrier for electrons between insulators was no better than predicting none. Where our DFT code holds a lanthanide's 4f shell in the core, it uses pslibrary's PAW files with an added f projector. That projector was set by agreement with VASP, so a repeat in VASP isn't wholly independent.", "caveats": ["The learned potential treated Tm as Lu. DFT has Tm with its 4f shell in the core, so the edges leave out any 4f levels.", "By our own rule, a cell is partly crystallised if its cations' strongest Bragg peak is over half a perfect crystal's. Glassy ones have 0.15 to 0.4 of it, and some lie between.", "The hybrid's gaps of these glasses can miss those of real films by about 2 eV either way. Silica's is 9.9 eV against a measured 8.9 (Afanas'ev and Stesmans, 2000), and MgO's barriers on GaN are 2.3 eV for holes and 0.1 for electrons, against a measured 1.2 and 2.8 (Supardan and colleagues, 2019)."], "quench_ps": 13.8, "partly_crystallised": false, "strongest_bragg_peak_of_the_cations": 0.422, "barriers_ev": {"electrons": 2.039, "holes": 0.611}, "r2scan_gap_at_one_k_point_ev": 2.05, "largest_force_left_ev_angstrom": 0.083, "structure_from_learned_potential": {"lattice_angstrom": [[9.567, 5.524, 0.0], [-9.567, 5.524, 0.0], [0.0, 0.0, 45.208]], "sites_fractional": [["Ga", 0.9981, 0.5034, 0.621], ["Ga", 0.1615, 0.8335, 0.6194], ["Ga", 0.9922, 0.0022, 0.6209], ["Ga", 0.1625, 0.3336, 0.6227], ["Ga", 0.326, 0.6633, 0.6221], ["Ga", 0.3331, 0.1674, 0.6175], ["Ga", 0.4919, 0.4967, 0.6213], ["Ga", 0.661, 0.8356, 0.6221], ["Ga", 0.4947, 0.9981, 0.6192], ["Ga", 0.6648, 0.3398, 0.6197], ["Ga", 0.8296, 0.6686, 0.619], ["Ga", 0.8308, 0.1694, 0.6225], ["N", 0.1619, 0.6669, 0.6064], ["N", 0.3297, 0.9984, 0.6051], ["N", 0.162, 0.1671, 0.6071], ["N", 0.3271, 0.4974, 0.6069], ["N", 0.4948, 0.8312, 0.6067], ["N", 0.4999, 0.3373, 0.6052], ["N", 0.6607, 0.6673, 0.6078], ["N", 0.8255, 0.0022, 0.6068], ["N", 0.6641, 0.1696, 0.6077], ["N", 0.8329, 0.5036, 0.606], ["N", 0.9943, 0.836, 0.6062], ["N", 0.9971, 0.3348, 0.6079], ["Ga", 0.1665, 0.6665, 0.5633], ["Ga", 0.333, 0.9994, 0.5624], ["Ga", 0.1655, 0.167, 0.5634], ["Ga", 0.3323, 0.4995, 0.5637], ["Ga", 0.4993, 0.8324, 0.5635], ["Ga", 0.5006, 0.3346, 0.5625], ["Ga", 0.6653, 0.6668, 0.5637], ["Ga", 0.8319, 0.0002, 0.5635], ["Ga", 0.6669, 0.1671, 0.5636], ["Ga", 0.8338, 0.5005, 0.5628], ["Ga", 0.9995, 0.834, 0.563], ["Ga", 0.9999, 0.3334, 0.5639], ["N", 0.0, 0.5, 0.549], ["N", 0.1667, 0.8333, 0.549], ["N", 0.0, 0.0, 0.549], ["N", 0.1667, 0.3333, 0.549], ["N", 0.3333, 0.6667, 0.549], ["N", 0.3333, 0.1667, 0.549], ["N", 0.5, 0.5, 0.549], ["N", 0.6667, 0.8333, 0.549], ["N", 0.5, 0.0, 0.549], ["N", 0.6667, 0.3333, 0.549], ["N", 0.8333, 0.6667, 0.549], ["N", 0.8333, 0.1667, 0.549], ["Ga", 0.0, 0.5, 0.5057], ["Ga", 0.1667, 0.8333, 0.5057], ["Ga", 0.0, 0.0, 0.5057], ["Ga", 0.1667, 0.3333, 0.5057], ["Ga", 0.3333, 0.6667, 0.5057], ["Ga", 0.3333, 0.1667, 0.5057], ["Ga", 0.5, 0.5, 0.5057], ["Ga", 0.6667, 0.8333, 0.5057], ["Ga", 0.5, 0.0, 0.5057], ["Ga", 0.6667, 0.3333, 0.5057], ["Ga", 0.8333, 0.6667, 0.5057], ["Ga", 0.8333, 0.1667, 0.5057], ["N", 0.1667, 0.6667, 0.4916], ["N", 0.3333, 1.0, 0.4916], ["N", 0.1667, 0.1667, 0.4916], ["N", 0.3333, 0.5, 0.4916], ["N", 0.5, 0.8333, 0.4916], ["N", 0.5, 0.3333, 0.4916], ["N", 0.6667, 0.6667, 0.4916], ["N", 0.8333, 1.0, 0.4916], ["N", 0.6667, 0.1667, 0.4916], ["N", 0.8333, 0.5, 0.4916], ["N", 0.0, 0.8333, 0.4916], ["N", 1.0, 0.3333, 0.4916], ["Ga", 0.1667, 0.6667, 0.4483], ["Ga", 0.3333, 1.0, 0.4483], ["Ga", 0.1667, 0.1667, 0.4483], ["Ga", 0.3333, 0.5, 0.4483], ["Ga", 0.5, 0.8333, 0.4483], ["Ga", 0.5, 0.3333, 0.4483], ["Ga", 0.6667, 0.6667, 0.4483], ["Ga", 0.8333, 1.0, 0.4483], ["Ga", 0.6667, 0.1667, 0.4483], ["Ga", 0.8333, 0.5, 0.4483], ["Ga", 0.0, 0.8333, 0.4483], ["Ga", 1.0, 0.3333, 0.4483], ["N", 0.0, 0.5, 0.4341], ["N", 0.1667, 0.8333, 0.4341], ["N", 0.0, 0.0, 0.4341], ["N", 0.1667, 0.3333, 0.4341], ["N", 0.3333, 0.6667, 0.4341], ["N", 0.3333, 0.1667, 0.4341], ["N", 0.5, 0.5, 0.4341], ["N", 0.6667, 0.8333, 0.4341], ["N", 0.5, 0.0, 0.4341], ["N", 0.6667, 0.3333, 0.4341], ["N", 0.8333, 0.6667, 0.4341], ["N", 0.8333, 0.1667, 0.4341], ["Ga", 0.0, 0.5, 0.3908], ["Ga", 0.1667, 0.8333, 0.3908], ["Ga", 0.0, 0.0, 0.3908], ["Ga", 0.1667, 0.3333, 0.3908], ["Ga", 0.3333, 0.6667, 0.3908], ["Ga", 0.3333, 0.1667, 0.3908], ["Ga", 0.5, 0.5, 0.3908], ["Ga", 0.6667, 0.8333, 0.3908], ["Ga", 0.5, 0.0, 0.3908], ["Ga", 0.6667, 0.3333, 0.3908], ["Ga", 0.8333, 0.6667, 0.3908], ["Ga", 0.8333, 0.1667, 0.3908], ["N", 0.1667, 0.6667, 0.3767], ["N", 0.3333, 1.0, 0.3767], ["N", 0.1667, 0.1667, 0.3767], ["N", 0.3333, 0.5, 0.3767], ["N", 0.5, 0.8333, 0.3767], ["N", 0.5, 0.3333, 0.3767], ["N", 0.6667, 0.6667, 0.3767], ["N", 0.8333, 1.0, 0.3767], ["N", 0.6667, 0.1667, 0.3767], ["N", 0.8333, 0.5, 0.3767], ["N", 0.0, 0.8333, 0.3767], ["N", 1.0, 0.3333, 0.3767], ["H", 0.3333, 1.0, 0.3541], ["H", 0.1667, 0.1667, 0.3541], ["H", 0.3333, 0.5, 0.3541], ["H", 0.5, 0.8333, 0.3541], ["H", 0.6667, 0.6667, 0.3541], ["H", 0.6667, 0.1667, 0.3541], ["H", 0.8333, 0.5, 0.3541], ["H", 0.0, 0.8333, 0.3541], ["H", 1.0, 0.3333, 0.3541], ["Ga", 0.9992, 0.501, 0.0004], ["Ga", 0.1683, 0.8348, 0.9991], ["Ga", 0.0051, 0.0047, 0.9985], ["Ga", 0.1692, 0.3371, 0.0025], ["Ga", 0.3342, 0.6681, 0.0019], ["Ga", 0.3371, 0.1658, 0.9978], ["Ga", 0.4953, 0.496, 0.0001], ["Ga", 0.668, 0.8341, 0.0077], ["Ga", 0.5054, 0.0027, 0.0009], ["Ga", 0.6692, 0.338, 0.0008], ["Ga", 0.8353, 0.6666, 0.999], ["Ga", 0.8419, 0.1704, 0.9991], ["N", 0.1671, 0.6685, 0.0139], ["N", 0.3362, 0.9996, 0.014], ["N", 0.1711, 0.1682, 0.0135], ["N", 0.3356, 0.503, 0.0158], ["N", 0.5018, 0.8349, 0.0153], ["N", 0.5005, 0.333, 0.0141], ["N", 0.6661, 0.6647, 0.013], ["N", 0.8367, 0.0013, 0.0139], ["N", 0.6736, 0.1708, 0.0135], ["N", 0.8333, 0.5032, 0.0151], ["N", 0.0003, 0.8355, 0.0131], ["N", 0.0012, 0.3358, 0.015], ["Ga", 0.1661, 0.667, 0.0574], ["Ga", 0.3333, 0.0002, 0.0571], ["Ga", 0.168, 0.1666, 0.0571], ["Ga", 0.3338, 0.5002, 0.0583], ["Ga", 0.4987, 0.8337, 0.0588], ["Ga", 0.4996, 0.3324, 0.0573], ["Ga", 0.6667, 0.6642, 0.0579], ["Ga", 0.8361, 0.0024, 0.0581], ["Ga", 0.6681, 0.1677, 0.0572], ["Ga", 0.8333, 0.5003, 0.0578], ["Ga", 0.0003, 0.8337, 0.0568], ["Ga", 0.9999, 0.334, 0.0578], ["N", 0.0, 0.5, 0.0716], ["N", 0.1667, 0.8333, 0.0716], ["N", 0.0, 0.0, 0.0716], ["N", 0.1667, 0.3333, 0.0716], ["N", 0.3333, 0.6667, 0.0716], ["N", 0.3333, 0.1667, 0.0716], ["N", 0.5, 0.5, 0.0716], ["N", 0.6667, 0.8333, 0.0716], ["N", 0.5, 0.0, 0.0716], ["N", 0.6667, 0.3333, 0.0716], ["N", 0.8333, 0.6667, 0.0716], ["N", 0.8333, 0.1667, 0.0716], ["Ga", 0.0, 0.5, 0.1149], ["Ga", 0.1667, 0.8333, 0.1149], ["Ga", 0.0, 0.0, 0.1149], ["Ga", 0.1667, 0.3333, 0.1149], ["Ga", 0.3333, 0.6667, 0.1149], ["Ga", 0.3333, 0.1667, 0.1149], ["Ga", 0.5, 0.5, 0.1149], ["Ga", 0.6667, 0.8333, 0.1149], ["Ga", 0.5, 0.0, 0.1149], ["Ga", 0.6667, 0.3333, 0.1149], ["Ga", 0.8333, 0.6667, 0.1149], ["Ga", 0.8333, 0.1667, 0.1149], ["N", 0.1667, 0.6667, 0.1291], ["N", 0.3333, 1.0, 0.1291], ["N", 0.1667, 0.1667, 0.1291], ["N", 0.3333, 0.5, 0.1291], ["N", 0.5, 0.8333, 0.1291], ["N", 0.5, 0.3333, 0.1291], ["N", 0.6667, 0.6667, 0.1291], ["N", 0.8333, 1.0, 0.1291], ["N", 0.6667, 0.1667, 0.1291], ["N", 0.8333, 0.5, 0.1291], ["N", 0.0, 0.8333, 0.1291], ["N", 1.0, 0.3333, 0.1291], ["Ga", 0.1667, 0.6667, 0.1723], ["Ga", 0.3333, 1.0, 0.1723], ["Ga", 0.1667, 0.1667, 0.1723], ["Ga", 0.3333, 0.5, 0.1723], ["Ga", 0.5, 0.8333, 0.1723], ["Ga", 0.5, 0.3333, 0.1723], ["Ga", 0.6667, 0.6667, 0.1723], ["Ga", 0.8333, 1.0, 0.1723], ["Ga", 0.6667, 0.1667, 0.1723], ["Ga", 0.8333, 0.5, 0.1723], ["Ga", 0.0, 0.8333, 0.1723], ["Ga", 1.0, 0.3333, 0.1723], ["N", 0.0, 0.5, 0.1865], ["N", 0.1667, 0.8333, 0.1865], ["N", 0.0, 0.0, 0.1865], ["N", 0.1667, 0.3333, 0.1865], ["N", 0.3333, 0.6667, 0.1865], ["N", 0.3333, 0.1667, 0.1865], ["N", 0.5, 0.5, 0.1865], ["N", 0.6667, 0.8333, 0.1865], ["N", 0.5, 0.0, 0.1865], ["N", 0.6667, 0.3333, 0.1865], ["N", 0.8333, 0.6667, 0.1865], ["N", 0.8333, 0.1667, 0.1865], ["Ga", 0.0, 0.5, 0.2298], ["Ga", 0.1667, 0.8333, 0.2298], ["Ga", 0.0, 0.0, 0.2298], ["Ga", 0.1667, 0.3333, 0.2298], ["Ga", 0.3333, 0.6667, 0.2298], ["Ga", 0.3333, 0.1667, 0.2298], ["Ga", 0.5, 0.5, 0.2298], ["Ga", 0.6667, 0.8333, 0.2298], ["Ga", 0.5, 0.0, 0.2298], ["Ga", 0.6667, 0.3333, 0.2298], ["Ga", 0.8333, 0.6667, 0.2298], ["Ga", 0.8333, 0.1667, 0.2298], ["N", 0.1667, 0.6667, 0.244], ["N", 0.3333, 1.0, 0.244], ["N", 0.1667, 0.1667, 0.244], ["N", 0.3333, 0.5, 0.244], ["N", 0.5, 0.8333, 0.244], ["N", 0.5, 0.3333, 0.244], ["N", 0.6667, 0.6667, 0.244], ["N", 0.8333, 1.0, 0.244], ["N", 0.6667, 0.1667, 0.244], ["N", 0.8333, 0.5, 0.244], ["N", 0.0, 0.8333, 0.244], ["N", 1.0, 0.3333, 0.244], ["H", 0.3333, 1.0, 0.2665], ["H", 0.1667, 0.1667, 0.2665], ["H", 0.3333, 0.5, 0.2665], ["H", 0.5, 0.8333, 0.2665], ["H", 0.6667, 0.6667, 0.2665], ["H", 0.6667, 0.1667, 0.2665], ["H", 0.8333, 0.5, 0.2665], ["H", 0.0, 0.8333, 0.2665], ["H", 1.0, 0.3333, 0.2665], ["O", 0.3122, 0.6295, 0.8551], ["O", 0.4865, 0.1674, 0.7155], ["O", 0.0791, 0.7136, 0.8454], ["O", 0.9244, 0.1874, 0.7287], ["O", 0.3857, 0.9233, 0.8248], ["O", 0.1695, 0.3591, 0.9621], ["Tm", 0.3213, 0.006, 0.6839], ["Tm", 0.0412, 0.1954, 0.9313], ["O", 0.817, 0.8263, 0.7148], ["Tm", 0.6469, 0.1784, 0.6854], ["O", 0.1696, 0.0518, 0.7041], ["O", 0.6759, 0.3485, 0.9592], ["Tm", 0.3627, 0.979, 0.9347], ["O", 0.9862, 0.1886, 0.8847], ["O", 0.3517, 0.6673, 0.9614], ["O", 0.5033, 0.6721, 0.718], ["O", 0.0729, 0.8494, 0.7612], ["Tm", 0.4735, 0.3295, 0.9283], ["O", 0.6789, 0.4744, 0.9073], ["Tm", 0.2566, 0.4183, 0.8741], ["Tm", 0.1578, 0.7084, 0.7441], ["O", 0.2474, 0.0982, 0.8255], ["O", 0.3375, 0.0168, 0.7729], ["Ta", 0.3194, 0.5141, 0.9385], ["Tm", 0.1679, 0.6594, 0.8819], ["Tm", 0.4634, 0.1521, 0.8081], ["O", 0.7111, 0.6975, 0.8517], ["Tm", 0.5533, 0.3682, 0.7467], ["O", 0.9546, 0.991, 0.6609], ["O", 0.3308, 0.8615, 0.8954], ["Tm", 0.5039, 0.0063, 0.7489], ["O", 0.529, 0.1548, 0.9094], ["O", 0.8223, 0.3611, 0.7107], ["O", 0.8269, 0.6621, 0.6618], ["O", 0.8855, 0.5283, 0.7695], ["O", 0.4327, 0.462, 0.8457], ["O", 0.1543, 0.3226, 0.6647], ["O", 0.6958, 0.5174, 0.7127], ["O", 0.1349, 0.5083, 0.7276], ["Tm", 0.019, 0.3602, 0.6924], ["Tm", 0.5243, 0.682, 0.8667], ["Tm", 0.616, 0.7851, 0.7605], ["O", 0.6413, 0.5858, 0.7671], ["O", 0.8625, 0.1684, 0.9585], ["O", 0.8314, 0.1795, 0.6647], ["Tm", 0.7569, 0.8737, 0.8244], ["O", 0.2706, 0.3045, 0.9128], ["Ta", 0.9317, 0.2467, 0.8477], ["O", 0.3564, 0.3485, 0.7306], ["O", 0.8282, 0.8714, 0.7774], ["O", 0.1707, 0.8505, 0.9584], ["O", 0.9759, 0.6692, 0.7117], ["O", 0.3626, 0.1792, 0.6573], ["Tm", 0.8373, 0.3229, 0.7585], ["Tm", 0.1668, 0.8785, 0.8094], ["O", 0.0123, 0.441, 0.8557], ["Tm", 0.971, 0.5282, 0.8143], ["Tm", 0.2041, 0.0666, 0.7494], ["O", 0.9699, 0.8728, 0.8298], ["Tm", 0.6061, 0.5355, 0.8153], ["O", 0.7829, 0.507, 0.8368], ["O", 0.4787, 0.4809, 0.6624], ["O", 0.012, 0.9192, 0.8913], ["O", 0.1519, 0.8504, 0.6594], ["O", 0.919, 0.3083, 0.8019], ["O", 0.0091, 0.0167, 0.9575], ["Ta", 0.839, 0.5158, 0.6865], ["O", 0.5285, 0.0013, 0.9607], ["Tm", 0.2715, 0.3124, 0.8054], ["O", 0.157, 0.6842, 0.7919], ["Tm", 0.8186, 0.0113, 0.6935], ["O", 0.3222, 0.8626, 0.7163], ["O", 0.4017, 0.7612, 0.7608], ["O", 0.6251, 0.2313, 0.7687], ["Tm", 0.6353, 0.6496, 0.687], ["O", 0.5247, 0.2017, 0.8513], ["Tm", 0.7027, 0.3487, 0.8716], ["O", 0.6905, 0.3669, 0.661], ["O", 0.4506, 0.5785, 0.9071], ["O", 0.1804, 0.5009, 0.9111], ["O", 0.9671, 0.5047, 0.961], ["O", 0.911, 0.084, 0.8255], ["Tm", 0.9084, 0.0938, 0.7742], ["O", 0.4698, 0.3372, 0.7922], ["Tm", 0.3199, 0.5213, 0.7434], ["Tm", 0.6961, 0.183, 0.9383], ["O", 0.1392, 0.2825, 0.8409], ["O", 0.1262, 0.1683, 0.7744], ["O", 0.6778, 0.0003, 0.7729], ["O", 0.6487, 0.8317, 0.6641], ["O", 0.63, 0.0005, 0.7114], ["Tm", 0.8542, 0.7028, 0.7509], ["O", 0.9802, 0.5001, 0.663], ["O", 0.3598, 0.1565, 0.9578], ["O", 0.5588, 0.7162, 0.8074], ["O", 0.46, 0.4723, 0.96], ["O", 0.4906, 0.9969, 0.6607], ["Tm", 0.0756, 0.0629, 0.8536], ["O", 0.3125, 0.6557, 0.6616], ["O", 0.6175, 0.8949, 0.8583], ["O", 0.7503, 0.1841, 0.8601], ["O", 0.9758, 0.6558, 0.9067], ["Ta", 0.8438, 0.5094, 0.9327], ["Tm", 0.5018, 0.0005, 0.8653], ["Tm", 0.9986, 0.8586, 0.6855], ["O", 0.8344, 0.3569, 0.911], ["Tm", 0.353, 0.7067, 0.8077], ["O", 0.8367, 0.6655, 0.9576], ["Tm", 0.3148, 0.2993, 0.6841], ["Tm", 0.4547, 0.8064, 0.6886], ["O", 0.2913, 0.4984, 0.7885], ["Tm", 0.004, 0.8463, 0.9348], ["Tm", 0.906, 0.7215, 0.8642]]}, "structure_after_r2scan": {"lattice_angstrom": [[9.567, 5.524, 0.0], [-9.567, 5.524, 0.0], [0.0, 0.0, 45.208]], "sites_fractional": [["Ga", 0.9996, 0.5023, 0.6209], ["Ga", 0.1622, 0.8327, 0.6189], ["Ga", 0.993, 0.0008, 0.6209], ["Ga", 0.1645, 0.3328, 0.6224], ["Ga", 0.3273, 0.6627, 0.6213], ["Ga", 0.3352, 0.1665, 0.6173], ["Ga", 0.4928, 0.4956, 0.6209], ["Ga", 0.6623, 0.8344, 0.622], ["Ga", 0.4957, 0.9968, 0.6189], ["Ga", 0.666, 0.3393, 0.6195], ["Ga", 0.8313, 0.6673, 0.6191], ["Ga", 0.8321, 0.1684, 0.6224], ["N", 0.1627, 0.6661, 0.606], ["N", 0.3308, 0.9974, 0.6048], ["N", 0.1636, 0.1659, 0.607], ["N", 0.3283, 0.4964, 0.6064], ["N", 0.4966, 0.8305, 0.6063], ["N", 0.5013, 0.3366, 0.6049], ["N", 0.6623, 0.6663, 0.6076], ["N", 0.8266, 0.0015, 0.6067], ["N", 0.6654, 0.169, 0.6075], ["N", 0.8346, 0.5029, 0.6058], ["N", 0.9948, 0.8351, 0.6058], ["N", 0.9986, 0.3339, 0.6077], ["Ga", 0.1664, 0.6664, 0.5633], ["Ga", 0.3332, 0.9993, 0.5624], ["Ga", 0.1656, 0.1669, 0.5636], ["Ga", 0.3324, 0.4993, 0.5636], ["Ga", 0.4996, 0.8324, 0.5635], ["Ga", 0.5008, 0.3346, 0.5625], ["Ga", 0.6656, 0.6668, 0.5638], ["Ga", 0.8319, 0.0001, 0.5637], ["Ga", 0.6671, 0.167, 0.5638], ["Ga", 0.8341, 0.5006, 0.5629], ["Ga", 0.9994, 0.8339, 0.563], ["Ga", 0.0001, 0.3333, 0.564], ["N", 0.0, 0.5, 0.549], ["N", 0.1667, 0.8333, 0.549], ["N", 0.0, 0.0, 0.549], ["N", 0.1667, 0.3333, 0.549], ["N", 0.3333, 0.6667, 0.549], ["N", 0.3333, 0.1667, 0.549], ["N", 0.5, 0.5, 0.549], ["N", 0.6667, 0.8333, 0.549], ["N", 0.5, 0.0, 0.549], ["N", 0.6667, 0.3333, 0.549], ["N", 0.8333, 0.6667, 0.549], ["N", 0.8333, 0.1667, 0.549], ["Ga", 0.0, 0.5, 0.5057], ["Ga", 0.1667, 0.8333, 0.5057], ["Ga", 0.0, 0.0, 0.5057], ["Ga", 0.1667, 0.3333, 0.5057], ["Ga", 0.3333, 0.6667, 0.5057], ["Ga", 0.3333, 0.1667, 0.5057], ["Ga", 0.5, 0.5, 0.5057], ["Ga", 0.6667, 0.8333, 0.5057], ["Ga", 0.5, 0.0, 0.5057], ["Ga", 0.6667, 0.3333, 0.5057], ["Ga", 0.8333, 0.6667, 0.5057], ["Ga", 0.8333, 0.1667, 0.5057], ["N", 0.1667, 0.6667, 0.4916], ["N", 0.3333, 1.0, 0.4916], ["N", 0.1667, 0.1667, 0.4916], ["N", 0.3333, 0.5, 0.4916], ["N", 0.5, 0.8333, 0.4916], ["N", 0.5, 0.3333, 0.4916], ["N", 0.6667, 0.6667, 0.4916], ["N", 0.8333, 1.0, 0.4916], ["N", 0.6667, 0.1667, 0.4916], ["N", 0.8333, 0.5, 0.4916], ["N", 0.0, 0.8333, 0.4916], ["N", 1.0, 0.3333, 0.4916], ["Ga", 0.1667, 0.6667, 0.4483], ["Ga", 0.3333, 1.0, 0.4483], ["Ga", 0.1667, 0.1667, 0.4483], ["Ga", 0.3333, 0.5, 0.4483], ["Ga", 0.5, 0.8333, 0.4483], ["Ga", 0.5, 0.3333, 0.4483], ["Ga", 0.6667, 0.6667, 0.4483], ["Ga", 0.8333, 1.0, 0.4483], ["Ga", 0.6667, 0.1667, 0.4483], ["Ga", 0.8333, 0.5, 0.4483], ["Ga", 0.0, 0.8333, 0.4483], ["Ga", 1.0, 0.3333, 0.4483], ["N", 0.0, 0.5, 0.4341], ["N", 0.1667, 0.8333, 0.4341], ["N", 0.0, 0.0, 0.4341], ["N", 0.1667, 0.3333, 0.4341], ["N", 0.3333, 0.6667, 0.4341], ["N", 0.3333, 0.1667, 0.4341], ["N", 0.5, 0.5, 0.4341], ["N", 0.6667, 0.8333, 0.4341], ["N", 0.5, 0.0, 0.4341], ["N", 0.6667, 0.3333, 0.4341], ["N", 0.8333, 0.6667, 0.4341], ["N", 0.8333, 0.1667, 0.4341], ["Ga", 0.0, 0.5, 0.3908], ["Ga", 0.1667, 0.8333, 0.3908], ["Ga", 0.0, 0.0, 0.3908], ["Ga", 0.1667, 0.3333, 0.3908], ["Ga", 0.3333, 0.6667, 0.3908], ["Ga", 0.3333, 0.1667, 0.3908], ["Ga", 0.5, 0.5, 0.3908], ["Ga", 0.6667, 0.8333, 0.3908], ["Ga", 0.5, 0.0, 0.3908], ["Ga", 0.6667, 0.3333, 0.3908], ["Ga", 0.8333, 0.6667, 0.3908], ["Ga", 0.8333, 0.1667, 0.3908], ["N", 0.1667, 0.6667, 0.3767], ["N", 0.3333, 1.0, 0.3767], ["N", 0.1667, 0.1667, 0.3767], ["N", 0.3333, 0.5, 0.3767], ["N", 0.5, 0.8333, 0.3767], ["N", 0.5, 0.3333, 0.3767], ["N", 0.6667, 0.6667, 0.3767], ["N", 0.8333, 1.0, 0.3767], ["N", 0.6667, 0.1667, 0.3767], ["N", 0.8333, 0.5, 0.3767], ["N", 0.0, 0.8333, 0.3767], ["N", 1.0, 0.3333, 0.3767], ["H", 0.3333, 1.0, 0.3541], ["H", 0.1667, 0.1667, 0.3541], ["H", 0.3333, 0.5, 0.3541], ["H", 0.5, 0.8333, 0.3541], ["H", 0.6667, 0.6667, 0.3541], ["H", 0.6667, 0.1667, 0.3541], ["H", 0.8333, 0.5, 0.3541], ["H", 0.0, 0.8333, 0.3541], ["H", 1.0, 0.3333, 0.3541], ["Ga", 0.001, 0.4998, 0.0004], ["Ga", 0.1698, 0.8332, 0.9991], ["Ga", 0.0059, 0.0027, 0.9985], ["Ga", 0.1701, 0.3354, 0.0022], ["Ga", 0.3358, 0.6665, 0.0014], ["Ga", 0.3385, 0.1642, 0.9974], ["Ga", 0.4961, 0.4936, 1.0], ["Ga", 0.6685, 0.8329, 0.0071], ["Ga", 0.5072, 0.0014, 0.0008], ["Ga", 0.6706, 0.336, 0.0003], ["Ga", 0.8359, 0.6645, 0.9988], ["Ga", 0.8432, 0.1686, 0.9989], ["N", 0.1691, 0.6672, 0.014], ["N", 0.3377, 0.9986, 0.014], ["N", 0.1722, 0.1668, 0.0135], ["N", 0.3366, 0.5015, 0.0158], ["N", 0.5025, 0.8332, 0.0154], ["N", 0.5021, 0.3311, 0.0141], ["N", 0.667, 0.6636, 0.013], ["N", 0.8376, 0.9996, 0.0141], ["N", 0.6751, 0.1697, 0.0136], ["N", 0.8344, 0.5016, 0.0151], ["N", 0.0013, 0.8335, 0.0132], ["N", 0.0025, 0.3344, 0.015], ["Ga", 0.1664, 0.6669, 0.0572], ["Ga", 0.3335, 0.0002, 0.0569], ["Ga", 0.1682, 0.1665, 0.0568], ["Ga", 0.3337, 0.5001, 0.0581], ["Ga", 0.4987, 0.8335, 0.0586], ["Ga", 0.4997, 0.332, 0.057], ["Ga", 0.6667, 0.6641, 0.0576], ["Ga", 0.836, 0.0021, 0.0579], ["Ga", 0.6683, 0.1678, 0.0569], ["Ga", 0.8333, 0.5, 0.0575], ["Ga", 0.0003, 0.8334, 0.0566], ["Ga", 0.0001, 0.3339, 0.0576], ["N", 0.0, 0.5, 0.0716], ["N", 0.1667, 0.8333, 0.0716], ["N", 0.0, 0.0, 0.0716], ["N", 0.1667, 0.3333, 0.0716], ["N", 0.3333, 0.6667, 0.0716], ["N", 0.3333, 0.1667, 0.0716], ["N", 0.5, 0.5, 0.0716], ["N", 0.6667, 0.8333, 0.0716], ["N", 0.5, 0.0, 0.0716], ["N", 0.6667, 0.3333, 0.0716], ["N", 0.8333, 0.6667, 0.0716], ["N", 0.8333, 0.1667, 0.0716], ["Ga", 0.0, 0.5, 0.1149], ["Ga", 0.1667, 0.8333, 0.1149], ["Ga", 0.0, 0.0, 0.1149], ["Ga", 0.1667, 0.3333, 0.1149], ["Ga", 0.3333, 0.6667, 0.1149], ["Ga", 0.3333, 0.1667, 0.1149], ["Ga", 0.5, 0.5, 0.1149], ["Ga", 0.6667, 0.8333, 0.1149], ["Ga", 0.5, 0.0, 0.1149], ["Ga", 0.6667, 0.3333, 0.1149], ["Ga", 0.8333, 0.6667, 0.1149], ["Ga", 0.8333, 0.1667, 0.1149], ["N", 0.1667, 0.6667, 0.1291], ["N", 0.3333, 1.0, 0.1291], ["N", 0.1667, 0.1667, 0.1291], ["N", 0.3333, 0.5, 0.1291], ["N", 0.5, 0.8333, 0.1291], ["N", 0.5, 0.3333, 0.1291], ["N", 0.6667, 0.6667, 0.1291], ["N", 0.8333, 1.0, 0.1291], ["N", 0.6667, 0.1667, 0.1291], ["N", 0.8333, 0.5, 0.1291], ["N", 0.0, 0.8333, 0.1291], ["N", 1.0, 0.3333, 0.1291], ["Ga", 0.1667, 0.6667, 0.1723], ["Ga", 0.3333, 1.0, 0.1723], ["Ga", 0.1667, 0.1667, 0.1723], ["Ga", 0.3333, 0.5, 0.1723], ["Ga", 0.5, 0.8333, 0.1723], ["Ga", 0.5, 0.3333, 0.1723], ["Ga", 0.6667, 0.6667, 0.1723], ["Ga", 0.8333, 1.0, 0.1723], ["Ga", 0.6667, 0.1667, 0.1723], ["Ga", 0.8333, 0.5, 0.1723], ["Ga", 0.0, 0.8333, 0.1723], ["Ga", 1.0, 0.3333, 0.1723], ["N", 0.0, 0.5, 0.1865], ["N", 0.1667, 0.8333, 0.1865], ["N", 0.0, 0.0, 0.1865], ["N", 0.1667, 0.3333, 0.1865], ["N", 0.3333, 0.6667, 0.1865], ["N", 0.3333, 0.1667, 0.1865], ["N", 0.5, 0.5, 0.1865], ["N", 0.6667, 0.8333, 0.1865], ["N", 0.5, 0.0, 0.1865], ["N", 0.6667, 0.3333, 0.1865], ["N", 0.8333, 0.6667, 0.1865], ["N", 0.8333, 0.1667, 0.1865], ["Ga", 0.0, 0.5, 0.2298], ["Ga", 0.1667, 0.8333, 0.2298], ["Ga", 0.0, 0.0, 0.2298], ["Ga", 0.1667, 0.3333, 0.2298], ["Ga", 0.3333, 0.6667, 0.2298], ["Ga", 0.3333, 0.1667, 0.2298], ["Ga", 0.5, 0.5, 0.2298], ["Ga", 0.6667, 0.8333, 0.2298], ["Ga", 0.5, 0.0, 0.2298], ["Ga", 0.6667, 0.3333, 0.2298], ["Ga", 0.8333, 0.6667, 0.2298], ["Ga", 0.8333, 0.1667, 0.2298], ["N", 0.1667, 0.6667, 0.244], ["N", 0.3333, 1.0, 0.244], ["N", 0.1667, 0.1667, 0.244], ["N", 0.3333, 0.5, 0.244], ["N", 0.5, 0.8333, 0.244], ["N", 0.5, 0.3333, 0.244], ["N", 0.6667, 0.6667, 0.244], ["N", 0.8333, 1.0, 0.244], ["N", 0.6667, 0.1667, 0.244], ["N", 0.8333, 0.5, 0.244], ["N", 0.0, 0.8333, 0.244], ["N", 1.0, 0.3333, 0.244], ["H", 0.3333, 1.0, 0.2665], ["H", 0.1667, 0.1667, 0.2665], ["H", 0.3333, 0.5, 0.2665], ["H", 0.5, 0.8333, 0.2665], ["H", 0.6667, 0.6667, 0.2665], ["H", 0.6667, 0.1667, 0.2665], ["H", 0.8333, 0.5, 0.2665], ["H", 0.0, 0.8333, 0.2665], ["H", 1.0, 0.3333, 0.2665], ["O", 0.3125, 0.6203, 0.8554], ["O", 0.4847, 0.1632, 0.7151], ["O", 0.0831, 0.7081, 0.8454], ["O", 0.9288, 0.1845, 0.7278], ["O", 0.3895, 0.9199, 0.8252], ["O", 0.1722, 0.354, 0.9621], ["Tm", 0.3226, 0.0002, 0.6835], ["Tm", 0.046, 0.1899, 0.931], ["O", 0.8175, 0.8217, 0.7146], ["Tm", 0.6472, 0.1774, 0.6847], ["O", 0.1731, 0.0511, 0.7031], ["O", 0.6792, 0.343, 0.9589], ["Tm", 0.3657, 0.9731, 0.9349], ["O", 0.9962, 0.1849, 0.8844], ["O", 0.3573, 0.6649, 0.9612], ["O", 0.506, 0.6678, 0.7172], ["O", 0.0783, 0.8476, 0.7607], ["Tm", 0.4788, 0.326, 0.9277], ["O", 0.6867, 0.4695, 0.9066], ["Tm", 0.2554, 0.4084, 0.874], ["Tm", 0.161, 0.7047, 0.7443], ["O", 0.2526, 0.0968, 0.8256], ["O", 0.3421, 0.0091, 0.7732], ["Ta", 0.3233, 0.5097, 0.9386], ["Tm", 0.1719, 0.6555, 0.8821], ["Tm", 0.4688, 0.1491, 0.8079], ["O", 0.7126, 0.6886, 0.852], ["Tm", 0.5577, 0.3649, 0.7461], ["O", 0.953, 0.9858, 0.6605], ["O", 0.3358, 0.8572, 0.8955], ["Tm", 0.5077, 0.9999, 0.7487], ["O", 0.5296, 0.15, 0.9096], ["O", 0.825, 0.3567, 0.71], ["O", 0.8304, 0.6601, 0.6614], ["O", 0.8944, 0.5236, 0.7684], ["O", 0.4322, 0.4555, 0.845], ["O", 0.1569, 0.3189, 0.6639], ["O", 0.7, 0.5152, 0.7122], ["O", 0.141, 0.5064, 0.7265], ["Tm", 0.0221, 0.3568, 0.6922], ["Tm", 0.5255, 0.6726, 0.8672], ["Tm", 0.6209, 0.7788, 0.7601], ["O", 0.646, 0.5808, 0.7668], ["O", 0.8654, 0.1636, 0.9587], ["O", 0.833, 0.1764, 0.6642], ["Tm", 0.7609, 0.865, 0.8249], ["O", 0.2735, 0.2991, 0.9135], ["Ta", 0.9329, 0.2396, 0.847], ["O", 0.3623, 0.3468, 0.7301], ["O", 0.8332, 0.8649, 0.7776], ["O", 0.1724, 0.8463, 0.9586], ["O", 0.9801, 0.6681, 0.7112], ["O", 0.3697, 0.1768, 0.6566], ["Tm", 0.8397, 0.3145, 0.758], ["Tm", 0.1707, 0.8756, 0.8096], ["O", 0.0016, 0.4322, 0.8562], ["Tm", 0.9768, 0.5242, 0.8139], ["Tm", 0.2158, 0.0666, 0.7487], ["O", 0.9741, 0.8686, 0.8307], ["Tm", 0.6097, 0.5288, 0.815], ["O", 0.7886, 0.505, 0.8357], ["O", 0.4796, 0.4773, 0.6616], ["O", 0.0149, 0.9158, 0.8919], ["O", 0.1514, 0.849, 0.6585], ["O", 0.9197, 0.3007, 0.8024], ["O", 0.0099, 0.0112, 0.9578], ["Ta", 0.8438, 0.514, 0.6865], ["O", 0.5332, 0.9972, 0.9609], ["Tm", 0.2756, 0.3099, 0.8052], ["O", 0.1634, 0.6823, 0.7919], ["Tm", 0.8188, 0.0083, 0.6938], ["O", 0.3246, 0.8582, 0.7159], ["O", 0.4076, 0.7577, 0.7606], ["O", 0.6272, 0.2255, 0.7679], ["Tm", 0.6379, 0.6448, 0.6865], ["O", 0.5397, 0.2012, 0.8506], ["Tm", 0.719, 0.3475, 0.8707], ["O", 0.6952, 0.3671, 0.6603], ["O", 0.456, 0.5689, 0.9078], ["O", 0.1863, 0.4971, 0.911], ["O", 0.9735, 0.5041, 0.9612], ["O", 0.9129, 0.0768, 0.825], ["Tm", 0.9146, 0.0867, 0.7743], ["O", 0.4722, 0.3325, 0.7913], ["Tm", 0.3234, 0.5179, 0.7435], ["Tm", 0.6998, 0.1767, 0.9373], ["O", 0.1377, 0.2797, 0.8397], ["O", 0.1331, 0.1651, 0.7734], ["O", 0.6868, 0.9978, 0.7704], ["O", 0.6492, 0.8271, 0.6635], ["O", 0.63, 0.9986, 0.7099], ["Tm", 0.8596, 0.6995, 0.751], ["O", 0.9833, 0.4969, 0.6625], ["O", 0.3628, 0.1531, 0.9578], ["O", 0.5632, 0.7093, 0.807], ["O", 0.4629, 0.4659, 0.9602], ["O", 0.4919, 0.9927, 0.6599], ["Tm", 0.0795, 0.0593, 0.854], ["O", 0.3143, 0.6534, 0.6605], ["O", 0.6177, 0.8851, 0.8578], ["O", 0.7534, 0.1704, 0.8621], ["O", 0.9801, 0.6528, 0.9072], ["Ta", 0.8475, 0.5042, 0.9328], ["Tm", 0.5085, 0.9971, 0.8653], ["Tm", 0.0001, 0.8564, 0.6859], ["O", 0.8425, 0.3535, 0.9117], ["Tm", 0.3596, 0.7054, 0.8081], ["O", 0.8359, 0.6597, 0.9577], ["Tm", 0.3166, 0.293, 0.6839], ["Tm", 0.4552, 0.8002, 0.6885], ["O", 0.2914, 0.4952, 0.7884], ["Tm", 0.0038, 0.8396, 0.9351], ["Tm", 0.909, 0.7151, 0.8645]]}, "definitions": "The barrier for holes is the channel's valence edge less the insulator's, and that for electrons is the insulator's conduction edge less the channel's. By our own rule, the glass's valence edge passes over one filled level for every 20 anions, which in oxides usually puts it 0.2 to 0.7 eV under the highest, and with nitrogen can put it further. Its conduction edge passes over up to as many empty levels that are spread over fewer than ten atoms.", "run_times": ["r²SCAN and HSE06 on the channel's crystal in our DFT code (4 atoms): 11 s on 16 vCPUs (Intel Xeon).", "melt, quench and vibrations of the glass with PET-MAD, 6 runs (99 atoms): 2,076 to 2,192 s each on 4 vCPUs (AMD EPYC).", "r²SCAN relaxation of the glass in our DFT code, 6 runs (99 atoms): 139 to 626 s each on 16 vCPUs (Intel Xeon).", "levels of the glass in our DFT code, once with HSE06 and twice with dielectric-dependent PBE0, 6 runs (99 atoms): 319 to 425 s each on 16 vCPUs (Intel Xeon).", "melt and quench of the insulator on the channel with PET-MAD, 10 runs (281 atoms): 775 to 2,144 s each on 16 vCPUs (AMD EPYC, Intel Xeon).", "r²SCAN relaxation of the stack in our DFT code, 10 runs (371 atoms): 350 to 1,173 s each on 16 vCPUs (AMD EPYC, Intel Xeon)."]}